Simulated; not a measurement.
{"formula": "BaAgAuZn2", "space_group": "Imm2", "property": "plasma frequency and Fermi velocity", "method": {"name": "r²SCAN", "program": "The DFT code and BoltzTraP2 26.3.1", "known_error": "In our tests on 28 metals, its plasma frequencies missed the measured ones by 13% in the median and were mostly too high, most of all in the magnets Fe and FeSn, at 1.7 and 2.6 times the measured."}, "notes": ["BoltzTraP2 interpolated the bands from 697 irreducible k-points. The sums over the Fermi surface are at 300 K, without spin–orbit coupling. The plasma frequency is Drude's, unscreened. All electrons are taken to have one mean free path λ, which isn't calculated. Correlations that make electrons heavier are left out."], "values": {"plasma_frequency_eV": 4.88, "rms_fermi_velocity_1e5_m_per_s": 6.79, "resistivity_times_mean_free_path_1e-16_ohm_m2": 15.2, "lowest_plasma_frequency_eV": 4.37, "highest_plasma_frequency_eV": 5.22, "resistivity_times_mean_free_path_along_best_axis_1e-16_ohm_m2": 12.7, "resistivity_times_mean_free_path_along_worst_axis_1e-16_ohm_m2": 20.2}, "structure": {"cell": {"a": 4.479, "b": 4.623, "c": 11.095}, "sites": [["Ba", "2a", 0, 0, 0], ["Ag", "2b", 0, 0.5, 0.2477], ["Au", "2a", 0, 0, 0.3913], ["Zn", "2a", 0, 0, 0.6283], ["Zn", "2b", 0, 0.5, 0.7499]], "relaxed_in": "r²SCAN", "starting_structure": "a calculated one from the Alexandria database"}, "ground_state": {"method": "r²SCAN", "program": "dft", "energy_above_hull_meV_per_atom": 64, "magnetic_order": "none"}, "notes_on_the_results": {"notes": ["The plasma frequency is 5.22 eV along b, 5.02 along a and 4.37 along c, with a root mean square of 4.88. On their own k-mesh, these sums have 0.46 states per eV and atom at the Fermi level.", "The resistivity times λ is 12.7 × 10⁻¹⁶ Ω m² along b, 14.5 along a and 20.2 along c, with a harmonic mean of 15.2."]}, "run_times": {"this_property": ["r²SCAN single point with band energies, 4 runs (5 atoms, 432 k-points): from 29 s (bands at 105 k-points) to 67 s (bands at 320 k-points) on 4 vCPUs (AMD EPYC), summing to 3.0 min.", "r²SCAN single point with band energies (5 atoms, 432 k-points, bands at 697 k-points): 15 s on 16 vCPUs (AMD EPYC).", "BoltzTraP2, band interpolation and Boltzmann transport, 3 runs (5 atoms, 4 bands): from 8 s (697 irreducible k-points) to 10 s (308 irreducible k-points) on 4 vCPUs (AMD EPYC), summing to 27 s.", "Together these used 18 vCPU-minutes."]}}